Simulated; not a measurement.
{"formula": "Ag2CdGeS4", "space_group": "Pna2_1", "property": "large polarons", "method": {"name": "r²SCAN, by Fröhlich's model and Feynman's solution of it, from the band masses, the Born charges and the vibrations at Γ", "program": "dft", "known_error": "In our tests on six simple semiconductors and halides, the electrons' coupling lay within 20% of the value that follows from measurements in five (listed by Devreese, arXiv:cond-mat/0004497) and was half of it in CuCl (whose measured phonon we took from memory), and holes, edges of d or f bands and compounds of Pb, Bi or Po weren't tested."}, "notes": ["Masses are in electron masses, at the polar phonons' energy from each band edge, and α is the Fröhlich coupling. The model leaves out short-range forces, which can trap a carrier whatever its α.", "The remaining notes are on the crystal's structure and ground state.", "r²SCAN puts Cu's and Ag's filled d levels too high, so such a compound's gap is typically 0.6 to 1.1 eV too narrow, and can close."], "caution": "Some of these results are doubtful; see the notes after them.", "values": {"electron_frohlich_coupling": 0.459, "electron_polaron_binding_meV": 14, "electron_polaron_mass_m_e": 0.19, "hole_frohlich_coupling": 1.19, "hole_polaron_binding_meV": 37, "hole_polaron_mass_m_e": 1.7, "mean_longitudinal_polar_phonon_meV": 31}, "structure": {"cell": {"a": 13.821, "b": 8.041, "c": 6.639}, "sites": [["Ag", "4a", 0.0758, 0.2413, 0], ["Ag", "4a", 0.1604, 0.9995, 0.482], ["Cd", "4a", 0.1583, 0.4877, 0.4908], ["Ge", "4a", 0.0902, 0.7424, 0.9971], ["S", "4a", 0.0606, 0.2417, 0.615], ["S", "4a", 0.092, 0.7455, 0.6621], ["S", "4a", 0.164, 0.5132, 0.1074], ["S", "4a", 0.1648, 0.973, 0.1041]], "relaxed_in": "r²SCAN", "starting_structure": "a calculated one from the Materials Project"}, "ground_state": {"method": "r²SCAN", "program": "dft", "energy_above_hull_meV_per_atom": 0, "magnetic_order": "none"}, "notes_on_the_results": {"notes": ["ε∞ is 6.26 and ε₀ is 9.20, and 1/ε∞ − 1/ε₀, as a mean over directions, is 0.0510. The longitudinal polar modes that screen most lie between 15 and 49 meV. One mean stands for them only roughly.", "Electrons, at Γ: the conductivity mass is 0.17, and α uses ⟨√m⟩² = 0.17. Summed over the polar modes, α is 0.46, and with a mean phonon of 31 meV the length √(ħ/2mω) is 26.9 Å. The polaron is bound by 14.1 meV, and its mass is 0.19.", "Holes, at Γ: the conductivity mass is 1.3, and α uses ⟨√m⟩² = 1.2, over 2 bands. Summed over the polar modes, α is 1.19, and with a mean phonon of 31 meV the length √(ħ/2mω) is 10.3 Å. The polaron is bound by 37.1 meV, and its mass is 1.7. With the band's anisotropy, the coupling adds to the polaron's mass, to first order, as α = 1.39 would in a round band. By direction and band, the masses run from about 0.23 to 2.9 or more, so one mass stands for them only roughly.", "Each band within 0.12 eV of an edge is calculated out to 0.4 Å⁻¹ from it, and interpolated smoothly between the calculated directions. The conductivity mass is from the carriers' mean squared speed in those bands, by Boltzmann's weights. Their kT is set to two fifths of the phonons' energy, so that a parabolic band's current would be carried at that energy.", "For the coupling and the range of masses, a band is taken as a parabola in each direction, which understates α and the polaron's mass where it flattens further out. Where it doesn't reach the phonons' energy, the parabola is fitted where it comes nearest to that, and is rough. In the coupling, a split-off band counts by its Boltzmann factor at 300 K, or is left out if it's over 0.04 eV away and flat in some direction. A polaron's mass is the conductivity mass times the factor that Feynman's whole solution gives for the ellipsoid that best fits its band.", "With so narrow a calculated gap, ε∞ and a light band's mass can be far off, and the polarons' values with them."]}, "run_times": {"this_property": ["r²SCAN DFPT Γ-point phonons, permittivity and Born charges with their ground state (32 atoms, 36 k-points, further k-points of its own for the field's response): 20 s on one H100 GPU.", "r²SCAN single point with band energies (32 atoms, 18 k-points, bands at 56 k-points): 34 s on 16 vCPUs (AMD EPYC).", "Together these used 9.1 vCPU-minutes and 20 s of an H100."]}}